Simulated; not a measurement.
{"material": "amorphous Lu₀.₆Y₀.₄O₁.₂₉N₀.₁₄ on 4H-SiC", "family": "amorphous insulators on GaN and silicon carbide", "design": {"channel": "4H-SiC", "host": "Lu", "guest": "Y", "share": 0.4, "nitrogen": 0.1}, "what": "one cell of amorphous Lu₀.₆Y₀.₄O₁.₂₉N₀.₁₄", "formula": "Lu24Y16N6O51", "method": "Quenched from the melt with the learned potential PET-MAD, which also gave the vibrations, and relaxed with its cell in r²SCAN (our DFT code). The gap with vibrations is from one snapshot, so its difference from the gap at rest is noisy. A gap is at Γ. It passes over one filled level for every 20 anions, and up to as many empty ones that are spread over fewer than ten atoms. The optical permittivity is from r²SCAN in VASP.", "check_against_measurements": {"summary": "Barriers for holes were compared with 18 photoemission values from three groups, mostly of simple oxides on GaN. A change of insulator within one group's values was 0.63 eV off, against 1.03 eV for predicting no change, but among the metal oxides alone it was hardly better than predicting no change. Barriers for electrons failed the same check (1.6 eV off, no better than no change), and oxynitrides, the interface's own dipole and the other properties are unchecked.", "properties": {"barrier for holes": {"bar": "missed, with an error in a change of 0.63 eV, where 0.5 was allowed and predicting no change gives 1.03", "least_change_taken_as_resolved": "0.65 eV"}}, "failed": {"barrier for electrons": "an error in a change of 1.63 eV, against a bar of 0.50 and 1.60 for predicting no change"}}, "known_limit": "Against 12 measured cases on GaN and SiC, ten of this method's conduction edges were within about 0.8 eV, as often high as low. MgO's was about 3 eV too low, and that of an oxide of Al and Ti 1.5 eV too high. So a change in the barrier for electrons between insulators was no better than predicting none.", "caveats": ["By our own rule, a cell is partly crystallised if its cations' strongest Bragg peak is over half a perfect crystal's. Glassy ones have 0.15 to 0.4 of it, and some lie between.", "The hybrid's gaps of these glasses can miss those of real films by about 2 eV either way. Silica's is 9.9 eV against a measured 8.9 (Afanas'ev and Stesmans, 2000), and MgO's barriers on GaN are 2.3 eV for holes and 0.1 for electrons, against a measured 1.2 and 2.8 (Supardan and colleagues, 2019)."], "quench_ps": 13.8, "partly_crystallised": false, "density_g_cm3": 7.553, "optical_permittivity_zz": 4.014, "gap_ev": {"r2scan": 2.986, "hse06": 3.819, "dielectric_dependent_pbe0": 4.533, "dielectric_dependent_pbe0_with_vibrations": 4.502}, "cations": {"Lu": {"anions_around": 5.75, "median_bond_angstrom": 2.218}, "Y": {"anions_around": 5.938, "median_bond_angstrom": 2.283}}, "largest_force_left_ev_angstrom": 0.026, "structure_from_learned_potential": {"lattice_angstrom": [[11.246, 0.0, 0.0], [0.0, 11.246, 0.0], [0.0, 0.0, 11.246]], "sites_fractional": [["O", 0.2351, 0.7595, 0.8138], ["Lu", 0.178, 0.1199, 0.196], ["Lu", 0.9152, 0.6029, 0.2836], ["Lu", 0.5513, 0.0213, 0.8853], ["O", 0.5249, 0.7039, 0.1627], ["O", 0.517, 0.3606, 0.2458], ["O", 0.491, 0.8958, 0.5306], ["Lu", 0.9125, 0.8528, 0.461], ["O", 0.742, 0.8947, 0.5607], ["Y", 0.0538, 0.3327, 0.8432], ["O", 0.7244, 0.526, 0.245], ["Y", 0.3397, 0.9254, 0.404], ["Lu", 0.6298, 0.0066, 0.4482], ["O", 0.3275, 0.2319, 0.1783], ["O", 0.4809, 0.0574, 0.3285], ["O", 0.9619, 0.6704, 0.8688], ["O", 0.4344, 0.211, 0.9423], ["Y", 0.5389, 0.7213, 0.9178], ["O", 0.0318, 0.2302, 0.24], ["O", 0.4335, 0.5405, 0.9808], ["O", 0.8574, 0.154, 0.0302], ["Lu", 0.2804, 0.1436, 0.8402], ["O", 0.662, 0.3337, 0.0331], ["Lu", 0.5301, 0.2221, 0.1104], ["O", 0.9254, 0.6948, 0.1225], ["Y", 0.7776, 0.033, 0.1692], ["Lu", 0.6751, 0.365, 0.3608], ["N", 0.4695, 0.7039, 0.7333], ["O", 0.3232, 0.6572, 0.3857], ["Y", 0.304, 0.3803, 0.0268], ["O", 0.1579, 0.2222, 0.9683], ["O", 0.4361, 0.8836, 0.9866], ["Y", 0.0005, 0.0489, 0.9427], ["N", 0.2227, 0.4954, 0.1537], ["Y", 0.3239, 0.6606, 0.1901], ["Lu", 0.3605, 0.8571, 0.6896], ["Y", 0.6441, 0.6915, 0.3213], ["O", 0.9807, 0.4355, 0.6795], ["N", 0.9065, 0.3969, 0.9499], ["Lu", 0.0305, 0.8486, 0.1726], ["O", 0.0425, 0.7569, 0.3403], ["O", 0.6625, 0.8947, 0.2913], ["O", 0.4079, 0.0242, 0.7613], ["Lu", 0.5047, 0.9073, 0.1683], ["Lu", 0.8595, 0.2925, 0.6172], ["Lu", 0.7701, 0.2547, 0.8922], ["Lu", 0.8904, 0.5694, 0.5595], ["O", 0.1977, 0.2406, 0.6977], ["O", 0.0272, 0.2387, 0.5165], ["Lu", 0.246, 0.8697, 0.9752], ["O", 0.1585, 0.9936, 0.8084], ["O", 0.2213, 0.8725, 0.5563], ["O", 0.9171, 0.1801, 0.7761], ["O", 0.4309, 0.4285, 0.6939], ["O", 0.8165, 0.4119, 0.4777], ["Y", 0.1363, 0.0813, 0.5846], ["Lu", 0.8768, 0.3159, 0.1324], ["Y", 0.0594, 0.5698, 0.0297], ["N", 0.1329, 0.985, 0.0761], ["O", 0.9807, 0.4623, 0.1875], ["O", 0.2325, 0.0923, 0.3957], ["O", 0.8887, 0.9196, 0.0637], ["O", 0.1714, 0.7328, 0.0775], ["Lu", 0.9122, 0.1582, 0.3823], ["Y", 0.0539, 0.811, 0.7462], ["Lu", 0.6099, 0.511, 0.084], ["Y", 0.3983, 0.2376, 0.3654], ["O", 0.5397, 0.3034, 0.4961], ["O", 0.0027, 0.7255, 0.584], ["O", 0.6594, 0.1359, 0.777], ["O", 0.054, 0.5199, 0.4316], ["N", 0.7633, 0.2143, 0.2706], ["O", 0.7733, 0.1381, 0.5318], ["O", 0.5716, 0.6123, 0.4755], ["O", 0.3322, 0.8663, 0.2244], ["O", 0.9774, 0.981, 0.59], ["Lu", 0.5595, 0.2986, 0.6846], ["Lu", 0.8263, 0.783, 0.9496], ["Lu", 0.1586, 0.683, 0.4774], ["Y", 0.134, 0.4004, 0.2909], ["O", 0.7244, 0.3715, 0.7404], ["O", 0.9106, 0.9152, 0.8248], ["O", 0.6012, 0.0491, 0.0759], ["O", 0.1851, 0.4704, 0.8934], ["N", 0.7035, 0.6233, 0.9618], ["O", 0.7703, 0.632, 0.6834], ["Lu", 0.8161, 0.5321, 0.8375], ["Lu", 0.8117, 0.0171, 0.6952], ["O", 0.2767, 0.3737, 0.437], ["Lu", 0.143, 0.3917, 0.5769], ["Y", 0.6264, 0.7375, 0.6194], ["Y", 0.3263, 0.57, 0.7906], ["Y", 0.4086, 0.5151, 0.5118], ["O", 0.6633, 0.8698, 0.8573], ["O", 0.8137, 0.6908, 0.4206], ["O", 0.2367, 0.5604, 0.6109], ["O", 0.9215, 0.9825, 0.3124]]}, "structure_after_r2scan": {"lattice_angstrom": [[11.218, -0.093, -0.064], [-0.093, 11.274, 0.247], [-0.064, 0.247, 11.344]], "sites_fractional": [["O", 0.233, 0.7605, 0.808], ["Lu", 0.164, 0.1493, 0.1429], ["Lu", 0.9166, 0.6023, 0.2833], ["Lu", 0.5495, 0.025, 0.8914], ["O", 0.5239, 0.7055, 0.1611], ["O", 0.5189, 0.3663, 0.2352], ["O", 0.491, 0.9073, 0.5325], ["Lu", 0.914, 0.8497, 0.4615], ["O", 0.7415, 0.8909, 0.5585], ["Y", 0.0558, 0.3422, 0.8418], ["O", 0.7249, 0.5249, 0.2477], ["Y", 0.3381, 0.9374, 0.4095], ["Lu", 0.6339, 0.0084, 0.4403], ["O", 0.3279, 0.2313, 0.1792], ["O", 0.4836, 0.0645, 0.3183], ["O", 0.9601, 0.6689, 0.8678], ["O", 0.4377, 0.2053, 0.9489], ["Y", 0.5414, 0.7259, 0.9252], ["O", 0.0296, 0.2332, 0.2413], ["O", 0.4389, 0.5414, 0.9819], ["O", 0.867, 0.155, 0.0335], ["Lu", 0.2823, 0.1482, 0.8439], ["O", 0.6689, 0.3305, 0.0366], ["Lu", 0.5325, 0.2151, 0.1204], ["O", 0.932, 0.6962, 0.1199], ["Y", 0.7818, 0.0293, 0.1687], ["Lu", 0.6739, 0.3588, 0.3581], ["N", 0.4719, 0.7145, 0.7412], ["O", 0.3132, 0.6302, 0.3788], ["Y", 0.3124, 0.3912, 0.0294], ["O", 0.1619, 0.2295, 0.9711], ["O", 0.4326, 0.8844, 0.9905], ["Y", 0.9924, 0.0442, 0.9322], ["N", 0.2202, 0.4935, 0.1496], ["Y", 0.3229, 0.66, 0.1913], ["Lu", 0.363, 0.8637, 0.6893], ["Y", 0.644, 0.6883, 0.3194], ["O", 0.9812, 0.4318, 0.6749], ["N", 0.9098, 0.3979, 0.9477], ["Lu", 0.0411, 0.8475, 0.1686], ["O", 0.0446, 0.7604, 0.3401], ["O", 0.6591, 0.8915, 0.292], ["O", 0.404, 0.0299, 0.766], ["Lu", 0.4996, 0.9064, 0.1727], ["Lu", 0.8582, 0.2866, 0.6184], ["Lu", 0.7712, 0.2529, 0.8933], ["Lu", 0.8851, 0.5651, 0.5588], ["O", 0.1952, 0.2489, 0.7059], ["O", 0.0233, 0.2364, 0.5202], ["Lu", 0.2452, 0.8706, 0.9625], ["O", 0.1565, 0.9993, 0.8024], ["O", 0.2255, 0.8563, 0.5541], ["O", 0.9172, 0.177, 0.7803], ["O", 0.4394, 0.4298, 0.6967], ["O", 0.8095, 0.4084, 0.4786], ["Y", 0.1337, 0.0866, 0.6], ["Lu", 0.8703, 0.3196, 0.1302], ["Y", 0.0594, 0.569, 0.0282], ["N", 0.1385, 0.9873, 0.0632], ["O", 0.9765, 0.4636, 0.187], ["O", 0.2553, 0.1031, 0.4449], ["O", 0.8918, 0.9199, 0.0647], ["O", 0.1736, 0.7356, 0.075], ["Lu", 0.9124, 0.1568, 0.3824], ["Y", 0.0516, 0.8076, 0.7384], ["Lu", 0.6109, 0.5043, 0.0872], ["Y", 0.3897, 0.2353, 0.3674], ["O", 0.5324, 0.3123, 0.4931], ["O", 0.0037, 0.7171, 0.5824], ["O", 0.6609, 0.1359, 0.7776], ["O", 0.0491, 0.5188, 0.429], ["N", 0.7567, 0.2076, 0.2718], ["O", 0.7702, 0.1353, 0.534], ["O", 0.5613, 0.6209, 0.4743], ["O", 0.3334, 0.8583, 0.2413], ["O", 0.977, 0.9725, 0.5942], ["Lu", 0.5618, 0.2976, 0.682], ["Lu", 0.8314, 0.78, 0.9545], ["Lu", 0.1621, 0.681, 0.4766], ["Y", 0.1308, 0.4027, 0.2923], ["O", 0.7263, 0.3708, 0.7392], ["O", 0.9113, 0.9087, 0.8229], ["O", 0.6049, 0.0473, 0.0772], ["O", 0.1897, 0.4753, 0.894], ["N", 0.7047, 0.6223, 0.9631], ["O", 0.7668, 0.6297, 0.6786], ["Lu", 0.811, 0.5343, 0.8388], ["Lu", 0.8034, 0.0081, 0.6954], ["O", 0.272, 0.3693, 0.4361], ["Lu", 0.1401, 0.39, 0.5733], ["Y", 0.6211, 0.735, 0.6164], ["Y", 0.3318, 0.5716, 0.7845], ["Y", 0.4074, 0.5033, 0.5071], ["O", 0.6669, 0.8781, 0.8683], ["O", 0.8142, 0.6886, 0.4163], ["O", 0.2415, 0.5526, 0.6092], ["O", 0.9177, 0.9848, 0.3173]]}, "run_times": ["r²SCAN and HSE06 on the channel's crystal in our DFT code (8 atoms): 8 s on 16 vCPUs (Intel Xeon).", "melt, quench and vibrations of the glass with PET-MAD, 6 runs (97 atoms): 1,610 to 1,893 s each on 4 vCPUs (AMD EPYC).", "r²SCAN relaxation of the glass in our DFT code, 6 runs (97 atoms): 231 to 639 s each on 16 vCPUs (AMD EPYC, Intel Xeon).", "levels of the glass in our DFT code, once with HSE06 and twice with dielectric-dependent PBE0, 6 runs (97 atoms): 412 to 849 s each on 16 vCPUs (AMD EPYC, Intel Xeon).", "melt and quench of the insulator on the channel with PET-MAD, 10 runs (272 atoms): 753 to 1,747 s each on 16 vCPUs (AMD EPYC, Intel Xeon).", "r²SCAN relaxation of the stack in our DFT code, 10 runs (368 atoms): 267 to 894 s each on 16 vCPUs (AMD EPYC, Intel Xeon)."]}